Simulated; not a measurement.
{"formula": "HfIrIn", "space_group": "P-62m", "property": "electric field gradients and quadrupole couplings", "method": {"name": "r²SCAN", "program": "dft", "known_error": "These runs use the DFT code's usual PAW data, as the ground state did."}, "notes": ["The gradients are for atoms at rest. Vzz is the tensor's principal value of largest size. A coupling is the size of eQVzz/h, for the isotope's tabulated quadrupole moment Q (Stone, IAEA, INDC(NDS)-0833, 2021). A site's number counts its element's sites in the structure's order.", "Spin–orbit coupling is left out, which can move the gradients at and beside Hf, Ir and In. In our tests it moved some heavy elements' by next to nothing, and Bi's in Bi₂Se₃ by over half.", "The gradients are those of the magnetic state, whose order, uneven filling of the orbitals or slight distortion can give a site a gradient or an asymmetry that the structure's symmetry forbids. Where it makes a site's atoms differ, the largest is given. An NQR line leaves out the hyperfine field of that order, which would split it."], "caution": "Some of these results are doubtful; see the notes after them.", "values": {"sites": {"Hf": {"Vzz_1e21_V_per_m2": 10.3, "asymmetry": 0.87, "isotope": "177Hf", "quadrupole_coupling_size_MHz": 835, "highest_NQR_line_MHz": 164}, "Ir1": {"Vzz_1e21_V_per_m2": 38.0, "asymmetry": 0.0, "Vzz_axis": "along c", "isotope": "191Ir", "quadrupole_coupling_size_MHz": 749, "highest_NQR_line_MHz": 375}, "Ir2": {"Vzz_1e21_V_per_m2": 36.7, "asymmetry": 0.0, "Vzz_axis": "along c", "isotope": "191Ir", "quadrupole_coupling_size_MHz": 724, "highest_NQR_line_MHz": 362}, "In": {"Vzz_1e21_V_per_m2": 10.9, "asymmetry": 0.27, "isotope": "115In", "quadrupole_coupling_size_MHz": 203, "highest_NQR_line_MHz": 33.6}}}, "structure": {"cell": {"a": 7.668, "c": 3.272}, "sites": [["Hf", "3f", 0.3883, 0, 0], ["Ir", "1a", 0, 0, 0], ["Ir", "2d", "1/3", "2/3", 0.5], ["In", "3g", 0.7201, 0, 0.5]], "relaxed_in": "r²SCAN", "starting_structure": "a guess, made by putting other elements into a known structure and scaling its cell"}, "ground_state": {"method": "r²SCAN", "program": "dft", "energy_above_hull_meV_per_atom": 38, "magnetic_order": "ferromagnetic", "kind_of_order_is_decided_in_this_method": false}, "notes_on_the_results": {"notes": ["By Löwdin's projections in the DFT code, Ir1's d orbitals hold 8.11 electrons, and dxy + dx²−y² − (dxz + dyz)/2 − dz² is +0.08, with z along the axis of Vzz; Ir2's d orbitals hold 7.99 electrons, and dxy + dx²−y² − (dxz + dyz)/2 − dz² is +0.10, with z along the axis of Vzz. These counts move charge from anions to cations, so they compare only between sites with like neighbours, and to about 0.03 electron. A positive imbalance makes Vzz more positive, but uneven p orbitals, which aren't counted, often outweigh it.", "The gradient at Ir1 and Ir2 is less sure than the known error says.", "At Hf and In, a coarser mesh of k-points may change the gradient by up to a quarter, or by 0.04 × 10²¹ V/m² where it is small.", "Where the asymmetry is near 1, Vzz's sign and axis say little.", "The remaining notes are on the crystal's structure and ground state.", "The crystal's relaxation moved far from the starting structure.", "The magnetic order is undecided, since the lowest states are too close to rank with confidence. DFT often gives a metal weak moments that the real one lacks, so this one's may not be real.", "Spin–orbit coupling takes the ground state's density of states at the Fermi level from 0.31 to 0.23 per eV per atom.", "Spin–orbit coupling takes the ground state's largest spin moment from 0.20 to 0.11 μB."]}, "run_times": {"this_property": ["r²SCAN single point with electric field gradients (9 atoms, 3,025 k-points, spin-polarised): 2.5 min on 16 vCPUs (Intel Xeon).", "r²SCAN single point with electric field gradients on a coarser k-mesh as a check (9 atoms, 1,539 k-points, spin-polarised): 8.7 min on 4 vCPUs (Intel Xeon).", "r²SCAN single point (9 atoms, 720 k-points, spin-polarised): 3.7 min on 4 vCPUs (Intel Xeon).", "Together these used 89 vCPU-minutes."]}}